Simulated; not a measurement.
{"formula": "ErBi2O4Cl", "space_group": "P4/mmm", "property": "self-trapping of a carrier as a small polaron", "of": {"carrier": "electron"}, "method": {"name": "r²SCAN supercell at one k-point, searched from several distortions in PBEsol, with the carrier's self-interaction avoided by taking its energy from an orbital of the distorted, neutral cell and its forces from a run with a twentieth of it", "program": "VASP 6.6.1, with our DFT code for the permittivities", "known_error": "In 34 cases in oxides and halides, of which only three were free holes, it agreed with measurement on whether a carrier traps itself."}, "notes": ["A starting distortion around a single atom was calculated for Bi, and for no other element. The 4f shell of Er is frozen, so the electron can't go into it here. If it does in the real crystal, it is trapped more deeply.", "The values leave out spin–orbit coupling.", "The remaining notes are on the crystal's structure and ground state.", "Er is calculated as trivalent, with its 4f electrons held in the core, so their moment and levels are left out. Its PAW file is pslibrary's, regenerated with an added f projector that was set by agreement with VASP.", "The gap in r²SCAN is typically 20 to 30% too narrow, by our tests.", "With spin–orbit coupling a gap in r²SCAN is usually too narrow, so it needn't be nearer the real one than the gap without.", "The ground state's values with spin–orbit coupling are our DFT code's without it, plus the changes that VASP finds in r²SCAN, since our DFT code can't add it with our PAW files that hold 4f electrons in the core."], "caution": "The crystal's structure or ground state is in some doubt; see the notes after the results.", "structure": {"cell": {"a": 3.84, "c": 8.956}, "sites": [["Er", "1a", 0, 0, 0], ["Bi", "2h", 0.5, 0.5, 0.2761], ["O", "4i", 0, 0.5, 0.1513], ["Cl", "1b", 0, 0, 0.5]], "relaxed_in": "r²SCAN", "starting_structure": "a measured one from the Crystallography Open Database"}, "values": {"trapping_energy_eV": 0.0}, "ground_state": {"method": "r²SCAN", "program": "our DFT code", "energy_above_hull_meV_per_atom": 0, "magnetic_order_without_4f_moments": "none"}, "notes_on_the_results": {"notes": ["The supercell has 64 atoms, and its images lie 10.9 Å apart. In that cell, at one mean-value k-point, away from Γ, VASP relaxed three starting distortions with PBEsol, in which none bound the electron, and then the likeliest of them with r²SCAN. In r²SCAN, at that k-point, the undistorted cell's lowest empty orbital is 74% on Bi, 17% on O and 7% on Cl, counting only what lies within spheres about the atoms, which would miss much of it if it is s-like.", "No self-trapped electron was found. From the likeliest starting structure it spread too far to count as localised in both functionals, even when the forces that it exerts on the atoms were artificially increased. So the trapping energy is given as 0. A large polaron, wider than the cell, isn't ruled out.", "The remaining notes are on the crystal's structure and ground state.", "The ground state's band edges weren't searched for again with spin–orbit coupling, so its gap with that may be too wide."]}, "run_times": {"this_property": ["Our DFT code, r²SCAN single point, 2 runs (8 atoms): 7 s (72 k-points) and 8 s (294 k-points) on 4 vCPUs (AMD EPYC).", "Our DFT code, r²SCAN DFPT Γ-point phonons, permittivity and Born charges with their ground state (8 atoms, 100 k-points, 400-point k-mesh for the field's response in a reduced basis, 1,176-point k-mesh for the sum of the electric susceptibility): 99 s on 16 vCPUs (AMD EPYC)."]}}